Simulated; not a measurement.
{"material": "amorphous SiO₂/largely crystalline HfO₂ with an oxide layer of 75% Eu and 25% Rb", "family": "dipole layers between amorphous silica and largely crystalline hafnia", "design": {"dopant": "Rb", "codopant": "Eu", "share": 75}, "added_cations_1e14_per_cm2": {"Eu": 5.44, "Rb": 1.81}, "method": "Learned potentials made this structure. NEP89 quenched the two films, and PET-MAD relaxed them, and then, with every mass set to 25 u, melted the middle of the stack at 5000 K, held it at 3200 K for 4.5 ps, cooled it to 1400 K in 9 ps and then to 100 K, and relaxed it. r²SCAN in VASP at 420 eV (PAW, Γ point, dipole correction) then relaxed it for up to 12 steps, towards 0.12 eV/Å. Atoms tagged 0 stayed where the potentials put them, and those tagged 2 moved as one body. A threshold shift is the vacuum step of a blank, which is the same stack with a layer of HfO₂, less this stack's. The learned potential is poor for open 4f shells, so it melted Y in place of Eu, and only the DFT relaxation tells the two apart. There Eu is trivalent, with its 4f electrons held in the core, so their levels are left out of the gap. Our DFT code has no PAW file of Eu, Gd or Yb with 4f in the core, so VASP calculated these cells. The undoped ones are our DFT code's.", "check_against_measurements": "This method missed its check: for six elements, differences between mean shifts were 0.32 V off, where 0.25 was allowed and predicting no change gives 0.44. That supports a large change's direction, and not its size. The other quantities are unchecked. No measured shift was compared for Eu. No measured shift was compared for Rb.", "limits": "There is no silicon channel, gate metal or fixed charge, and the layer was put at the interface by hand. The potentials have no explicit long-range electrostatics. PET-MAD's energies favour large dipoles more than r²SCAN's do, so it probably exaggerates differences between layers. The slab's free faces can set its gap. The melt's height is fixed by an assumed volume for each oxide, which the added thickness mostly repeats.", "note": "This is one small glass. Its step scatters from glass to glass by 0.6 to 1.2 V, depending on the layer, so only the mean of many is a prediction. A state's shares are of its weight inside VASP's PAW spheres, and another division would give other shares.", "zero_of_the_shifts": "The blank only adds HfO₂ to HfO₂, which should shift nothing, yet its vacuum step lies 0.26 ± 0.05 V from that of the stack with no layer, for an unknown cause. So the zero of these shifts is unsure by about that much, and those from the blank were mostly more negative than the measured ones.", "threshold_shift_of_all_cells_V": {"mean": -0.809, "standard_error": 0.083, "cells": 127, "mean_from_the_stack_with_no_layer": -0.547}, "r2SCAN": {"vacuum_step_hafnia_less_silica_eV": 0.019, "slab_gap_eV": 3.905, "highest_filled_state_shares": {"O": 0.94, "Si": 0.0, "Hf": 0.06, "Rb": 0.0, "Eu": 0.0}, "lowest_empty_state_shares": {"O": 0.22, "Si": 0.02, "Hf": 0.57, "Rb": 0.01, "Eu": 0.18}, "threshold_shift_V": -0.793, "largest_force_left_eV_per_angstrom": 0.138, "dopants": {"Eu": {"effective_coordination_number": 5.42, "oxygen_bond_angstrom": 2.329, "share_of_its_oxygens_on_Si": 0.4, "share_of_its_oxygens_on_Hf": 0.6}, "Rb": {"effective_coordination_number": 6.94, "oxygen_bond_angstrom": 3.034, "share_of_its_oxygens_on_Si": 0.15, "share_of_its_oxygens_on_Hf": 1.0}}, "Si_O_Si_bridges": 44, "oxygens_on_one_Si": 8, "O_O_bonds": 0}, "structure_from_the_learned_potentials": {"cell_angstrom": [10.5, 10.5, 29.0], "elements": "O O O O O O Si O O O O Si O Si O O O O O O Si Si O O O Si O O Si Si O O Si O O O Si Si O O O Si O Si O Si O O O O O Si Si Si O O Si Si O Si O Si O Si O O O Si O O O Si O O O Hf O O O Hf Hf Hf O O O Hf Hf O O O O O O O O O O O Hf O O Hf O Hf O Hf O O Hf Hf O O Hf O O Hf Hf Hf O O O O O Hf Hf Hf O O O O O O Hf O O O Hf Hf O O Hf Hf O O Rb O O O O Eu Eu Rb O Eu O Eu Eu O O O O Eu", "tags": "100011010110110101000100011010111101001101001011100110001101101100100010121122221211212212122221111112212112212121122112222121111212211211122212111111111111111111", "positions_angstrom": [[10.314, 5.051, 12.224], [0.661, 9.747, 8.077], [6.392, 0.08, 5.813], [7.056, 6.276, 7.702], [8.622, 1.574, 12.22], [6.763, 2.91, 11.458], [3.548, 4.322, 8.324], [0.968, 0.57, 13.24], [1.014, 5.761, 5.454], [2.353, 8.652, 10.08], [6.653, 7.963, 13.139], [2.032, 4.522, 5.753], [3.854, 6.99, 11.455], [6.5, 9.394, 9.861], [0.21, 8.219, 5.959], [8.561, 2.178, 9.44], [8.786, 9.761, 6.802], [3.488, 5.523, 9.369], [6.623, 9.384, 8.227], [3.448, 2.837, 8.972], [7.683, 5.137, 8.633], [3.674, 8.576, 11.067], [4.848, 4.446, 7.355], [6.923, 8.059, 5.877], [3.56, 4.6, 5.102], [10.333, 5.97, 9.374], [6.505, 4.509, 9.523], [0.083, 6.417, 7.866], [1.709, 9.948, 9.344], [8.781, 2.547, 7.827], [7.362, 8.191, 10.585], [2.297, 4.752, 11.633], [1.765, 6.816, 14.634], [3.544, 9.284, 12.474], [0.452, 0.403, 5.699], [0.641, 2.662, 11.692], [10.4, 6.648, 6.256], [6.131, 1.59, 6.38], [0.524, 4.512, 9.703], [9.045, 7.334, 12.485], [1.228, 3.154, 5.304], [0.793, 4.194, 11.26], [7.602, 1.926, 6.939], [0.953, 1.858, 6.266], [0.349, 6.96, 10.564], [5.069, 4.354, 5.748], [8.75, 5.812, 9.645], [4.965, 9.086, 10.234], [3.983, 3.989, 16.943], [2.431, 1.623, 6.875], [10.278, 2.245, 7.32], [1.489, 1.22, 11.844], [7.82, 1.698, 10.842], [3.51, 1.493, 8.067], [5.62, 2.829, 5.428], [5.017, 1.381, 7.533], [7.498, 7.297, 11.947], [6.317, 4.441, 11.127], [8.871, 6.285, 5.769], [3.579, 5.526, 10.954], [1.069, 0.399, 10.504], [7.275, 6.494, 6.111], [7.03, 5.727, 11.793], [10.474, 6.694, 12.142], [2.263, 4.556, 7.365], [8.531, 4.134, 7.695], [6.98, 0.354, 10.438], [10.399, 9.663, 6.632], [6.222, 5.468, 5.356], [3.064, 0.186, 8.876], [1.158, 7.166, 13.132], [7.186, 9.444, 6.692], [4.042, 10.221, 16.131], [3.968, 10.109, 23.886], [5.765, 5.819, 17.931], [9.333, 0.051, 19.701], [9.205, 2.462, 21.885], [7.465, 7.669, 23.841], [7.47, 10.111, 23.889], [5.716, 3.71, 23.469], [4.336, 1.824, 16.755], [7.467, 1.051, 22.364], [10.074, 4.172, 17.118], [5.698, 0.278, 14.0], [3.966, 2.416, 23.836], [5.817, 10.138, 19.653], [3.971, 6.296, 22.363], [9.218, 10.432, 22.075], [3.647, 2.014, 14.948], [3.965, 4.859, 23.894], [7.455, 0.73, 20.275], [2.211, 2.456, 21.883], [0.471, 4.856, 23.898], [9.213, 7.71, 21.883], [5.72, 10.433, 22.072], [7.317, 6.259, 15.832], [5.384, 3.984, 13.984], [7.593, 6.286, 20.27], [2.419, 1.854, 19.688], [9.06, 0.86, 17.934], [4.026, 0.734, 20.187], [5.72, 8.961, 23.461], [5.714, 2.459, 21.881], [9.133, 5.315, 15.878], [7.466, 4.86, 23.898], [4.027, 5.232, 18.755], [5.075, 7.621, 15.825], [0.461, 2.414, 23.839], [9.215, 3.71, 23.473], [7.525, 0.782, 16.727], [5.719, 5.18, 22.079], [2.535, 1.799, 17.721], [7.468, 6.299, 22.369], [3.726, 6.549, 20.238], [1.295, 3.356, 14.596], [2.221, 8.958, 23.461], [0.472, 6.293, 22.366], [6.052, 9.005, 14.659], [2.67, 6.447, 17.889], [2.227, 7.705, 21.877], [7.46, 2.417, 23.841], [3.975, 7.666, 23.834], [9.219, 5.184, 22.086], [2.021, 7.583, 19.748], [3.967, 1.047, 22.361], [9.127, 7.311, 19.7], [0.446, 6.392, 20.145], [10.465, 8.924, 19.574], [0.501, 1.166, 20.177], [0.476, 7.664, 23.833], [6.312, 2.328, 16.149], [2.219, 5.178, 22.076], [9.218, 8.962, 23.466], [8.503, 1.119, 15.054], [5.81, 0.786, 18.056], [0.469, 10.105, 23.892], [6.878, 7.486, 17.54], [3.585, 8.518, 17.031], [3.133, 3.683, 19.576], [2.216, 10.43, 22.072], [0.467, 1.046, 22.366], [2.217, 3.709, 23.469], [8.601, 3.919, 14.564], [5.72, 7.708, 21.877], [10.369, 9.14, 16.457], [0.46, 6.188, 15.443], [5.224, 8.602, 18.375], [3.0, 1.673, 12.19], [4.723, 4.503, 11.458], [6.811, 2.322, 13.946], [3.292, 3.551, 13.481], [8.116, 3.67, 19.52], [7.271, 9.26, 16.236], [5.299, 5.336, 15.626], [7.736, 8.923, 19.136], [10.01, 2.29, 13.918], [1.651, 4.254, 16.469], [8.849, 6.854, 17.74], [2.426, 9.069, 18.521], [2.925, 5.651, 14.714], [2.279, 8.202, 15.336], [3.132, 0.106, 14.033]]}, "structure_after_r2SCAN": {"cell_angstrom": [10.5, 10.5, 29.0], "elements": "O O O O O O Si O O O O Si O Si O O O O O O Si Si O O O Si O O Si Si O O Si O O O Si Si O O O Si O Si O Si O O O O O Si Si Si O O Si Si O Si O Si O Si O O O Si O O O Si O O O Hf O O O Hf Hf Hf O O O Hf Hf O O O O O O O O O O O Hf O O Hf O Hf O Hf O O Hf Hf O O Hf O O Hf Hf Hf O O O O O Hf Hf Hf O O O O O O Hf O O O Hf Hf O O Hf Hf O O Rb O O O O Eu Eu Rb O Eu O Eu Eu O O O O Eu", "tags": "100011010110110101000100011010111101001101001011100110001101101100100010121122221211212212122221111112212112212121122112222121111212211211122212111111111111111111", "positions_angstrom": [[10.296, 4.913, 12.202], [0.661, 9.747, 8.077], [6.392, 0.08, 5.813], [7.056, 6.276, 7.702], [8.575, 1.515, 12.189], [6.666, 2.765, 11.354], [3.548, 4.322, 8.324], [0.897, 0.468, 13.277], [1.014, 5.761, 5.454], [2.385, 8.519, 9.884], [6.565, 7.771, 12.967], [2.032, 4.522, 5.753], [3.792, 6.923, 11.474], [6.501, 9.29, 9.85], [0.21, 8.219, 5.959], [8.545, 2.122, 9.417], [8.786, 9.761, 6.802], [3.477, 5.524, 9.359], [6.623, 9.384, 8.227], [3.448, 2.837, 8.972], [7.683, 5.137, 8.633], [3.627, 8.479, 10.972], [4.848, 4.446, 7.355], [6.923, 8.059, 5.877], [3.56, 4.6, 5.102], [10.35, 5.908, 9.361], [6.508, 4.451, 9.473], [0.083, 6.417, 7.866], [1.727, 9.889, 9.321], [8.781, 2.547, 7.827], [7.376, 8.052, 10.484], [2.265, 4.657, 11.574], [1.668, 6.668, 14.682], [3.346, 9.285, 12.286], [0.452, 0.403, 5.699], [0.642, 2.546, 11.666], [10.4, 6.648, 6.256], [6.131, 1.59, 6.38], [0.483, 4.414, 9.658], [9.025, 7.218, 12.414], [1.228, 3.154, 5.304], [0.77, 4.068, 11.214], [7.602, 1.926, 6.939], [0.953, 1.858, 6.266], [0.399, 6.844, 10.576], [5.069, 4.354, 5.748], [8.762, 5.796, 9.638], [4.974, 8.952, 10.208], [3.967, 3.802, 16.926], [2.431, 1.623, 6.875], [10.278, 2.245, 7.32], [1.455, 1.075, 11.882], [7.788, 1.61, 10.805], [3.51, 1.493, 8.067], [5.62, 2.829, 5.428], [5.017, 1.381, 7.533], [7.495, 7.138, 11.839], [6.287, 4.317, 11.074], [8.871, 6.285, 5.769], [3.55, 5.46, 10.95], [1.065, 0.24, 10.537], [7.275, 6.494, 6.111], [7.076, 5.557, 11.729], [10.46, 6.563, 12.137], [2.263, 4.556, 7.365], [8.531, 4.134, 7.695], [6.984, 0.234, 10.444], [10.399, 9.663, 6.632], [6.222, 5.468, 5.356], [3.064, 0.186, 8.876], [1.102, 7.027, 13.167], [7.186, 9.444, 6.692], [3.625, 10.216, 16.376], [3.806, 9.82, 23.799], [5.673, 5.704, 17.84], [9.186, -0.233, 19.67], [9.042, 2.174, 21.797], [7.302, 7.38, 23.753], [7.308, 9.823, 23.801], [5.553, 3.421, 23.381], [4.252, 1.696, 16.768], [7.304, 0.763, 22.276], [9.877, 4.051, 17.15], [5.679, -0.189, 14.27], [3.803, 2.127, 23.748], [5.64, 9.994, 19.623], [3.808, 6.008, 22.275], [9.055, 10.144, 21.987], [3.928, 1.801, 14.837], [3.802, 4.571, 23.807], [7.305, 0.494, 20.205], [2.048, 2.167, 21.796], [0.308, 4.567, 23.811], [9.05, 7.421, 21.796], [5.557, 10.144, 21.984], [7.219, 6.486, 15.693], [5.334, 3.906, 13.889], [7.436, 6.032, 20.172], [2.249, 1.671, 19.639], [8.92, 0.644, 17.938], [3.852, 0.531, 20.088], [5.557, 8.672, 23.373], [5.551, 2.171, 21.793], [9.021, 5.3, 15.946], [7.303, 4.572, 23.811], [3.975, 5.014, 18.718], [4.875, 7.608, 15.707], [0.298, 2.125, 23.752], [9.052, 3.422, 23.386], [7.406, 0.613, 16.717], [5.556, 4.892, 21.991], [2.321, 1.793, 17.656], [7.305, 6.011, 22.281], [3.612, 6.309, 20.181], [1.289, 3.107, 14.753], [2.059, 8.669, 23.374], [0.309, 6.005, 22.279], [6.288, 8.546, 14.722], [2.545, 6.149, 17.88], [2.064, 7.416, 21.789], [7.297, 2.129, 23.754], [3.812, 7.378, 23.747], [9.056, 4.895, 21.999], [1.879, 7.266, 19.681], [3.805, 0.758, 22.274], [9.017, 7.04, 19.691], [0.293, 6.083, 20.093], [10.328, 8.645, 19.516], [0.358, 0.897, 20.103], [0.313, 7.376, 23.746], [6.23, 2.198, 16.186], [2.056, 4.889, 21.989], [9.056, 8.674, 23.379], [8.382, 0.982, 15.058], [5.677, 0.631, 18.017], [0.306, 9.816, 23.804], [6.807, 7.367, 17.643], [3.46, 8.422, 17.039], [3.006, 3.497, 19.517], [2.053, 10.141, 21.985], [0.304, 0.757, 22.278], [2.054, 3.421, 23.381], [8.456, 3.925, 14.652], [5.558, 7.42, 21.789], [10.317, 9.099, 16.423], [0.334, 6.073, 15.46], [5.113, 8.467, 18.345], [2.962, 1.549, 12.202], [4.704, 4.435, 11.392], [6.509, 2.032, 13.957], [3.175, 3.42, 13.515], [8.138, 3.401, 19.428], [7.288, 9.085, 16.393], [5.202, 5.261, 15.558], [7.641, 8.668, 19.171], [9.864, 2.263, 13.951], [1.528, 3.976, 16.714], [8.728, 6.6, 17.724], [2.29, 8.798, 18.552], [2.847, 5.538, 14.718], [2.162, 8.071, 15.365], [3.089, -0.15, 14.097]]}, "run_times": ["melt and quench of 2 cells with the learned potential PET-MAD, 64 runs (162 atoms): 2,958 to 5,435 s each on 4 vCPUs (AMD EPYC, Intel Xeon).", "r²SCAN relaxation in VASP, 127 runs (162 atoms): 1,085 to 6,194 s each on 16 vCPUs (AMD EPYC, Intel Xeon).", "HSE06 single point in VASP, 4 runs (162 atoms): 1,265 to 1,934 s each on 16 vCPUs (AMD EPYC, Intel Xeon)."]}